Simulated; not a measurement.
{"formula": "Mg2Pd3Ag", "space_group": "P4/mmm", "property": "optical response and colour of a metal", "method": {"name": "r²SCAN", "program": "dft", "known_error": "In our tests on 21 metals, its reflectance near 633 nm missed the measured one by 4 percentage points in the median, but by 19 to 28 in copper, TiN and AuAl₂, and in an earlier test by 38 in VN."}, "notes": ["The spectrum is that of independent particles, without local fields or spin–orbit coupling. The free electrons' damping isn't calculated, but taken as 0.1 eV. The transitions between bands are smeared by 0.1 eV, and their lifetimes, which would smooth peaks and dips, are left out.", "A reflectance is a flat surface's at normal incidence, and the colour is that of its mirror reflection in daylight. They and ε are means over polarisations. The film is free-standing and has that mean ε, and the sunlight is AM1.5G. The sphere is far smaller than the wavelength, and a value for a range is a mean over photon energy.", "The lowest plasmon is taken as the first energy at which ε₁ rises through zero with an ε₂ under 2, or under 5 if that zero is sharp."], "caution": "The crystal's structure or ground state is in some doubt; see the notes after the results.", "values": {"unscreened_plasma_energy_of_free_electrons_eV": 6.65, "least_unscreened_plasma_energy_over_polarisations_eV": 6.18, "polarisation_of_plasmon_and_onset": "along c", "lowest_plasmon_eV": null, "interband_onset_eV": null, "reflectance_percent": {"450 nm": 55, "550 nm": 59, "633 nm": 66, "650 nm": 67}, "permittivity_at_633_nm": {"ε1": -9.4, "ε2": 12}, "interband_ε2": {"0.5 eV": 26, "0.75 eV": 24, "1 eV": 17, "1.25 eV": 13, "1.5 eV": 16, "2 eV": 11, "3 eV": 7.5, "5 eV": 4.4}, "plasmonic_quality_−ε1/ε2_at_633_nm": 0.76, "colour_CIELAB": {"L*": 82, "a*": 3, "b*": 5, "C*": 5}, "sunlight_absorbed_by_an_opaque_piece_percent": 30, "daylight_through_a_10_nm_film_percent": 34, "width_of_hyperbolic_range_eV": 0.0, "absorption_of_a_small_sphere_in_water_um2_per_um3": {"400 to 700 nm": 26, "700 to 1350 nm": 4.7}, "mean_interband_ε2_from_800_to_2500_nm": 19}, "structure": {"cell": {"a": 3.066, "c": 10.038}, "sites": [["Mg", "2g", 0, 0, 0.1665], ["Pd", "1c", 0.5, 0.5, 0], ["Pd", "2h", 0.5, 0.5, 0.3218], ["Ag", "1b", 0, 0, 0.5]], "relaxed_in": "r²SCAN", "starting_structure": "a calculated one from the Alexandria database"}, "ground_state": {"method": "r²SCAN", "program": "dft", "energy_above_hull_meV_per_atom": 16, "magnetic_order": "none"}, "notes_on_the_results": {"notes": ["The free electrons' plasma energy is 6.65 eV (6.2 across c and 7.5 along c). The plasmon is given for light polarised along c, where the crystal conducts best. That polarisation's ε₁ first rises through zero at 6.97 eV, but with an ε₂ of 2.2 that is too damped to count as a plasmon. With such a loss a zero counts only if its width is under a fifth of its energy, and this one's width is 4.13 eV. That polarisation has no plasmon up to 24 eV.", "For light polarised along c, the ε₂ of the transitions between bands is already over 1 at 0.3 eV, the lowest energy that is looked at, so no onset is given.", "At 633 nm, depending on the polarisation, it reflects 65% across c and 68% along c, a contrast of 3 points.", "The absorption of a small sphere of it in water has no strong, clear peak between 0.5 and 5 eV, but rises to 100 μm² per μm³ by 5 eV. The sphere's plasmon needs ε₁ near −3.5 and a small ε₂.", "From 6.85 eV to 6.96 eV, ε₁ is negative for one polarisation and positive for another. But to count as hyperbolic it has to be larger in size than ε₂ in both, and no such range is 0.05 eV wide. Within that stretch it comes nearest at 6.90 eV, where ε is 0.08 + 2.0i across c and −0.07 + 2.2i along c.", "The remaining notes are on the crystal's structure and ground state.", "Another structure of this formula, one from Alexandria in space group Cmmm, lies 15 meV per atom below the crystal."]}, "run_times": {"this_property": ["r²SCAN single point with independent-particle optics (6 atoms, 588 k-points, 147-point k-mesh for the optics, 93 bands, k·p interpolation between the k-points): 54 s on 4 vCPUs (Intel Xeon)."]}}